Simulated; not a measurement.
{"formula": "CsGeTaS5", "space_group": "P-1", "property": "Seebeck coefficient against doping and temperature", "of": {"carriers": "holes"}, "method": {"name": "Boltzmann equation at a constant relaxation time, on r²SCAN's bands with spin–orbit coupling and without rVV10", "program": "The DFT code and BoltzTraP2 26.3.1", "known_error": "In our only tests with gaps over 1 eV in r²SCAN, on three oxides and TiCoSb, whose gaps reach 2.2 eV, it fell short of all 14 measured coefficients, typically by a third. Our checks add no k-points between the lines that a note describes, so a value can occasionally be off by several times what they show, above all where many bands cross near an edge, as in a supercell."}, "notes": ["Each mass is that of one parabolic band with as many holes and the same conductivity or Seebeck coefficient. Those are of the holes alone, and count the undoped crystal's own among them.", "The values without an axis are for grains of all orientations side by side. In so low a symmetry the axes are the conductivity's principal ones, which are found anew at each doping and temperature.", "While one sign of carrier conducts, the coefficient depends on how the relaxation time changes with energy, and not on its length. The second set of values has scattering in proportion to the density of states, which in doped crystals missed measurements by more, nearly always falling short, and sometimes had the wrong sign.", "Doping only moves the Fermi level in the static crystal's bands, which is crude at 10²¹ per cm³. Phonon drag and polarons are left out, and whether the crystal can be so doped or so heated isn't calculated.", "The remaining notes are on the crystal's structure and ground state.", "The gap in r²SCAN+rVV10 is typically 20 to 30% too narrow, by our tests."], "caution": "Some of these results are doubtful; see the notes after them.", "values": {"net_doping_per_cm3": [1e+18, 1e+19, 1e+20, 1e+21], "seebeck_coefficient_microvolt_per_K": {"300 K": [645, 447, 255, 100], "600 K": [743, 545, 348, 163], "900 K": [485, 590, 396, 203]}, "seebeck_coefficient_with_scattering_by_density_of_states_microvolt_per_K": {"300 K": [575, 378, 185, 38], "600 K": [677, 479, 283, 106], "900 K": [-194, 517, 343, 157]}, "seebeck_coefficient_by_axis_microvolt_per_K": {"best conducting": {"300 K": [633, 435, 241, 84], "600 K": [725, 527, 330, 144], "900 K": [556, 570, 373, 179]}, "second": {"300 K": [646, 449, 258, 113], "600 K": [765, 567, 371, 190], "900 K": [290, 617, 432, 242]}, "third": {"300 K": [710, 513, 320, 132], "600 K": [774, 576, 378, 179], "900 K": [687, 605, 408, 209]}}, "conductivity_over_relaxation_time_1e18_per_ohm_m_s": {"300 K": [0.015, 0.15, 1.4, 9.6], "600 K": [0.009, 0.09, 0.88, 7.4], "900 K": [0.0084, 0.067, 0.66, 5.9]}, "conductivity_over_relaxation_time_by_axis_1e18_per_ohm_m_s": {"best conducting": {"300 K": [0.029, 0.29, 2.7, 17], "600 K": [0.016, 0.16, 1.6, 12], "900 K": [0.012, 0.11, 1.1, 9.0]}, "second": {"300 K": [0.0094, 0.093, 0.88, 6.4], "600 K": [0.0063, 0.063, 0.62, 5.4], "900 K": [0.0089, 0.053, 0.53, 5.0]}, "third": {"300 K": [0.0052, 0.052, 0.52, 5.6], "600 K": [0.0048, 0.048, 0.48, 4.5], "900 K": [0.0044, 0.039, 0.39, 3.7]}}, "undoped_seebeck_coefficient_microvolt_per_K": {"600 K": -721, "900 K": -530}, "undoped_seebeck_coefficient_with_scattering_by_density_of_states_microvolt_per_K": {"600 K": -1023, "900 K": -714}, "undoped_seebeck_coefficient_by_axis_microvolt_per_K": {"best conducting": {"600 K": -1000, "900 K": -694}, "second": {"600 K": -9, "900 K": -29}, "third": {"600 K": 816, "900 K": 690}}, "undoped_conductivity_over_relaxation_time_1e18_per_ohm_m_s": {"600 K": 0.0001, "900 K": 0.0091}, "undoped_conductivity_over_relaxation_time_by_axis_1e18_per_ohm_m_s": {"best conducting": {"600 K": 0.00024, "900 K": 0.022}, "second": {"600 K": 4.8e-05, "900 K": 0.0035}, "third": {"600 K": 2.2e-05, "900 K": 0.0015}}, "undoped_carriers_of_each_sign_per_cm3": {"600 K": 2000000000000000.0, "900 K": 2e+17}, "fermi_level_below_the_valence_band_top_eV": {"300 K": [-0.13, -0.07, -0.01, 0.08], "600 K": [-0.34, -0.22, -0.1, 0.04], "900 K": [-0.56, -0.38, -0.2, -0.01]}, "conductivity_mass_in_electron_masses": {"300 K": [1.9, 1.9, 2.0, 2.9], "600 K": [3.1, 3.1, 3.2, 3.8], "900 K": [4.2, 4.2, 4.3, 4.8]}, "seebeck_mass_in_electron_masses": {"300 K": [3.2, 3.2, 3.3, 3.6], "600 K": [3.5, 3.5, 3.5, 3.4], "900 K": [3.4, 3.4, 3.4, 3.3]}, "highest_power_factor_over_relaxation_time_1e10_W_per_m_K2_s": {"300 K": 11, "600 K": 20, "900 K": 24}, "doping_at_that_power_factor_per_cm3": {"300 K": 4e+20, "600 K": 8e+20, "900 K": 1e+21}, "seebeck_coefficient_at_that_power_factor_microvolt_per_K": {"300 K": 159, "600 K": 177, "900 K": 203}, "gap_of_these_bands_eV": 1.23}, "structure": {"cell": {"a": 7.036, "b": 7.181, "c": 9.189, "alpha": 69.43, "beta": 77.63, "gamma": 74.09}, "sites": [["Cs", "2i", 0.0921, 0.3666, 0.3175], ["Ge", "2i", 0.4786, 0.7036, 0.3749], ["Ta", "2i", 0.2606, 0.9712, 0.9949], ["S", "2i", 0.0671, 0.7736, 0.9663], ["S", "2i", 0.1918, 0.8695, 0.2897], ["S", "2i", 0.2832, 0.1265, 0.7054], ["S", "2i", 0.4261, 0.6162, 0.6396], ["S", "2i", 0.4268, 0.2467, 0.9945]], "relaxed_in": "r²SCAN+rVV10", "starting_structure": "a calculated one from the Materials Project"}, "ground_state": {"method": "r²SCAN+rVV10", "program": "dft", "energy_above_hull_meV_per_atom": 0, "magnetic_order": "none"}, "notes_on_the_results": {"notes": ["The undoped crystal's own electrons and holes change the coefficient by 10 μV/K or more up to 10¹⁸ per cm³ at 900 K, and the second set's often at heavier doping and lower temperature too. Those values hang on the gap, and on giving electrons and holes the same relaxation time. r²SCAN usually makes a gap too narrow. HSE06 gives these bands a gap of 1.70 eV.", "The bands have a gap of 1.23 eV, against a gap of 1.23 eV without spin–orbit coupling.", "Within 0.3 eV of their top, the valence bands have maxima at a point near k = (0.18, 0.02, 0.06) (2 valleys), at a point near k = (0.22, 0.17, 0.33) (2 valleys, 0.11 eV lower), at Γ (one valley, 0.17 eV lower), at the zone-boundary point k = (0.5, 0, 0.5) (one valley, 0.17 eV lower) and further off at other points. Here k is in the reciprocal axes of the conventional cell. Valleys with a barrier of under 15 meV between them count as one. Where two bands cross, the interpolation can make the crossing look like a valley.", "The sums count the calculated bands' states within 1.2 eV of the band edges, with BoltzTraP2's limit on the Fermi function's argument (fd._FD_XMAX) set to 60. For the second set, our script finds the mean squared velocity at each energy in bins of 0.005 meV, on up to eight randomly shifted k-meshes.", "BoltzTraP2 interpolated the bands from 1,458 k-points that symmetry leaves distinct, and misses further points near the edges by about 1 meV. The crystal's lattice planes lie up to 8.5 Å apart, so each k-point near a band edge was put on a line of 16 across the zone, at right angles to those planes. As a check, the sums were repeated with lines of half as many, and with a Fourier series that is smoother from one line to the next, each time with other random shifts. That changes the given tables of Seebeck coefficients and conductivities by 4% or less, with a coefficient's size taken as at least 86 μV/K and at most 500.", "The undoped values hang on the gap, and the coefficient above all on the assumption that electrons and holes have the same relaxation time. At 600 K they hold only for a perfect crystal, since a real one's defects can outnumber so few carriers. At 300 K so few carriers cross the gap that they aren't given.", "The highest power factor is sought among the dopings of 10¹⁷ to 10²¹ per cm³ that give the coefficient the carriers' own sign, and leave the Fermi level within 0.5 eV of the gap. At 900 K it is still rising at one of those limits."]}, "run_times": {"this_property": ["r²SCAN single point (16 atoms, 24 k-points): 12 s on 4 vCPUs (AMD EPYC).", "r²SCAN single point (16 atoms, 112 k-points): 14 s on 16 vCPUs (AMD EPYC).", "r²SCAN single point with band energies, 2 runs (16 atoms, 24 k-points): 8 s (bands at 22 k-points) and 11 s (bands at 105 k-points) on 16 vCPUs (AMD EPYC).", "r²SCAN single point with band energies (16 atoms, 24 k-points, bands at 15 k-points): 14 s on 4 vCPUs (AMD EPYC).", "r²SCAN+SOC single point with band energies, 3 runs (16 atoms, 24 k-points): from 50 s (bands at 58 k-points) to 1.9 min (bands at 178 k-points) on 16 vCPUs (Intel Xeon), summing to 4.6 min.", "r²SCAN+SOC single point with band energies, 5 runs (16 atoms, 24 k-points): from 89 s to 7.4 min (both of those: bands at 221 k-points) on 16 vCPUs (Intel Xeon), summing to 17 min.", "BoltzTraP2, band interpolation and Boltzmann transport, 3 runs (16 atoms, 14 bands): from 27 s (730 irreducible k-points) to 36 s (1,458 irreducible k-points) on 4 vCPUs (AMD EPYC), summing to 97 s.", "BoltzTraP2, band interpolation and search for valleys (16 atoms, 14 bands, 362 irreducible k-points): 3 s on 4 vCPUs (AMD EPYC).", "Together these used 6.1 vCPU-hours."]}}